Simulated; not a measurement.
{"formula": "ZrCrB4", "space_group": "Cmmm", "property": "altermagnetism and spin splitting", "method": {"name": "r²SCAN", "program": "dft", "known_error": "Its classing of a given order agreed with a second analysis for all 137 antiferromagnets in our tests, so it is as sure as the calculated order and structure."}, "notes": ["In the calculated order, spins are opposed in all of the Cr–Cr pairs at 2.46 Å and in none at 3.30 Å. The real crystal's pattern can be another.", "The remaining notes are on the crystal's structure and ground state.", "r²SCAN can give a metal moments that are too large, or that the real one lacks, and can choose the wrong order."], "structure": {"cell": {"a": 7.168, "b": 9.182, "c": 3.299}, "sites": [["Zr", "4i", 0, 0.1985, 0], ["Cr", "4g", 0.3286, 0, 0], ["B", "4h", 0.1211, 0, 0.5], ["B", "4j", 0, 0.4064, 0.5], ["B", "8q", 0.2245, 0.3413, 0.5]], "relaxed_in": "r²SCAN", "starting_structure": "a calculated one, made by putting other elements into a structure from the Materials Project or the Crystallography Open Database and relaxing it with the learned potential PET-OMat"}, "values": {"is_altermagnet": false, "largest_spin_moment_within_a_sphere_μB": 1.3}, "ground_state": {"method": "r²SCAN", "program": "dft", "energy_above_hull_meV_per_atom": 0, "magnetic_order": "antiferromagnetic"}, "notes_on_the_results": {"notes": ["It isn't an altermagnet, since a translation takes one spin's atoms to the other's, which makes the two spins' bands the same at every k-point. None of the orders that were searched is one."]}}